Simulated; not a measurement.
{"property": "XPS core-level shifts at a defect", "host": "silicon", "formula": "Si", "space_group": "Fd-3m", "defect": "Bi on a site of Si next to Sb on a site of Si", "symbol": "Bi_Si–Sb_Si(0)", "charge": 0, "series": ["Core-level shifts of Bi in silicon", "Core-level shifts of Sb in silicon", "Core-level shifts of the host's atoms around a guest on a site of Si next to Sb on a site of Si in silicon"], "method": "Every value is calculated by DFT, and not measured, in the plane-wave PAW program VASP 6.6.1. The cell has 216 sites, on a lattice from r²SCAN in our DFT code, with one mean-value k-point, a cutoff of 320 eV and the PAW files Bi_d, Sb_d_GW and Si_GW. The start is the lowest state of this charge in an earlier search of many sites, shapes and spins, in r²SCAN and HSE06. Its relaxation is in the meta-GGA r²SCAN, as a closed shell. That state's bonds, charges and core levels are used to choose at most three atoms, within 5.5 Å of the defect. On that structure, r²SCAN, the screened hybrid HSE06 and the GGA PBEsol give each one's binding energy as the difference of two total energies (ΔSCF), without and with a whole core hole. Its electron leaves the cell, the valence electrons relax, and the atoms and the other core electrons are held. The hole has no spin, and there is no spin–orbit coupling. Such an energy holds a constant of the PAW file, so only its shift is given, from a reference in the same supercell. Our own code aligns each cell with the perfect one by its far atoms' core levels, and takes out the potential of a charged defect's images, as Kumagai and Oba's point charges (Phys. Rev. B 89, 195205) in the crystal's calculated static permittivity. The warm-ups start from neutral atoms' density, which in a charged cell draws a harmless warning from VASP's mixer (BRMIX).", "definitions": "A positive shift is to a higher binding energy. It's that between two peaks of one sample, with one Fermi level, in the limit of few defects. A defect that moves the Fermi level also moves all the peaks together, which isn't counted. A charged defect's own potential is counted, with no screening by free carriers or by a nearby defect of the other sign. The initial-state part is from the Kohn–Sham core level in the ground state, and the screening part is the rest, which is negative where the electrons screen the hole better than at the reference. The final state is the one that an SCF with a closed shell reached, and there are no satellites, widths or intensities. Few atoms lie beside a dilute defect, so a shift doesn't show that its peak could be seen. A small v is a vacancy.", "lab_check": "This method missed its lab check, whose mark was a mean miss of 25%. On 36 shifts of a host's atom with one or two known bonds changed, r²SCAN's mean miss was 0.63 eV, or 56% of the measured shifts' mean size (59% in HSE06 and 52% in PBEsol). Of the 34 that were measured at 0.3 eV or more, it gave 33 the right sign and 1 almost no shift, but it gave the smaller shift of Si–H in silicon the wrong sign. All are lines of O, C, Si, Ge or As, so no metal's line was checked, and none was measured at a lone defect in a bulk crystal. They are of the same bond at a surface, at an interface or in a film, where its strain, screening and charge differ. Our shift was too large in 13 of the 14 where our defect was charged (mostly O–H), and too small in 15 of the 22 where it was neutral. On 6 shifts between two forms of a guest, mostly in heavily doped or implanted samples, r²SCAN's mean miss was 2.55 eV (89%), with every sign right. Most of that miss is from two shifts in SiO₂ between forms of opposite charge, which it made about 2.5 times too large.", "known_error": "In our tests in r²SCAN, a cell about twice as large moved 35 shifts at 16 charged defects by a mean 0.02 eV (1.5% of their mean size) and at most 0.08, and 12 shifts at 6 neutral ones by a mean 0.04 eV (6%) and at most 0.15, at a deep defect in silicon. A cutoff of 600 eV with harder PAW files for the light elements moved 20 shifts by a mean 0.01 eV (0.7%). Like atoms' core levels in the perfect cells differ by up to 0.04 eV, and mostly by under 0.01, so a shift of under 0.1 eV means little. Searching 61 defects again, with three times the random moves, found a lower state at 7 of their 183 stable charges (4%).", "notes": ["With one k-point, atoms that should be alike beside a deep defect in silicon can differ in their places and shifts, and the most shifted of them is the one given. ", "Bi's PAW file holds its 5s and 5p shells frozen. It wasn't tested, but in our tests on gas molecules such files made W's and Pt's 4f shifts 31 and 4% larger than all-electron ΔSCF's in PySCF.", "In our tests on a few gas molecules, the frozen core of this PAW file for Si made Si 2p shifts about 10% larger than all-electron ΔSCF's in PySCF with bonds to F or Cl, and about 20% with bonds to O."], "lines": [{"line": "Bi 4f", "atom": "Bi1", "which": "the defect's own Bi", "neighbours_in_r²SCAN": "3 Si at 2.64 to 2.65 Å and 1 Sb at 3.14 Å", "against": "the line of Bi_Si(+1) in the same crystal", "shift_eV": {"r²SCAN": -0.94, "HSE06": -0.95, "PBEsol": -0.84}, "agreement_between_methods": "The three methods agree on the sign. They span 0.11 eV, or 12% of their mean size.", "parts_in_r²SCAN_eV": {"initial_state": -0.87, "screening": -0.07}, "alignment_and_images_included_in_r²SCAN_eV": -0.19, "reference_sites_in_r²SCAN": [{"neighbours": "4 Si at 2.62 Å"}]}, {"line": "Sb 3d", "atom": "Sb2", "which": "the defect's own Sb", "neighbours_in_r²SCAN": "6 Si at 2.52 to 3.20 Å and 1 Bi at 3.14 Å", "against": "the line of Sb_Si(+1) in the same crystal", "shift_eV": {"r²SCAN": -1.07, "HSE06": -1.13, "PBEsol": -0.92}, "agreement_between_methods": "The three methods agree on the sign. They span 0.21 eV, or 20% of their mean size.", "parts_in_r²SCAN_eV": {"initial_state": -0.82, "screening": -0.25}, "alignment_and_images_included_in_r²SCAN_eV": -0.17, "reference_sites_in_r²SCAN": [{"neighbours": "4 Si at 2.56 Å"}]}, {"line": "Si 2p", "atom": "Si5", "which": "the Si whose bonds the defect changes most, or one of several such, which is on or near a site of its own, 2.5 Å from the nearest part of the defect", "neighbours_in_r²SCAN": "3 Si at 2.33 to 2.35 Å and 1 Sb at 2.52 Å", "against": "the line of Si in the perfect crystal", "shift_eV": {"r²SCAN": 0.07, "HSE06": 0.06, "PBEsol": 0.1}, "agreement_between_methods": "The three methods agree that it's within 0.1 eV of zero. They span 0.04 eV.", "parts_in_r²SCAN_eV": {"initial_state": 0.24, "screening": -0.17}, "alignment_and_images_included_in_r²SCAN_eV": 0.07, "reference_sites_in_r²SCAN": [{"neighbours": "4 Si at 2.36 Å"}]}], "structure_in_r²SCAN": {"shape": "One Bi lies on a 4-fold site of Si, with 3 Si at 2.64 to 2.65 Å and 1 Sb at 3.14 Å. One Sb lies between the sites, with 6 Si at 2.52 to 3.20 Å and 1 Bi at 3.14 Å. A 4-fold site of Si is empty, 2.13 Å from the Bi and 1.01 Å from the Sb. Those two atoms are 3.14 Å apart.", "largest_force_eV_per_Å": 0.02, "triplet_above_the_closed_shell_at_this_structure_and_k_point_eV": 0.53, "nearest_and_most_shifted_atoms": {"columns": "atom, x, y and z (Å from the defect's middle), and initial-state shift (eV; Bi 4f, Sb 3d and Si 2p) from its own site in the perfect crystal, or for one of the defect's own atoms from its reference", "rows": ["Bi1 -1.005 1.026 1.006 -0.87", "Sb2 0.792 -0.810 -0.792 -0.82", "Si3 1.748 -1.745 1.340 +0.21", "Si4 -1.339 -1.746 -1.748 +0.21", "Si5 1.743 1.325 -1.743 +0.24", "Si6 0.307 2.633 2.639 +0.05", "Si7 -2.639 2.633 -0.307 +0.05", "Si8 -2.623 -0.306 2.623 +0.08", "Si9 3.008 -3.009 -0.194 +0.02", "Si10 0.194 -3.009 -3.008 +0.02", "Si11 3.010 -0.199 -3.010 +0.04", "Si12 1.573 -4.293 -1.573 +0.06", "Si13 4.299 -1.575 -1.572 +0.05", "Si14 1.572 -1.575 -4.299 +0.05", "Si15 1.596 3.913 1.163 +0.04", "Si16 -1.163 3.913 -1.595 +0.04", "Si17 0.186 2.556 -2.967 +0.11", "Si18 2.967 2.556 -0.185 +0.11", "Si19 4.364 -4.361 1.154 -0.15", "Si20 -1.153 -4.361 -4.364 -0.15", "Si21 4.359 1.151 -4.359 -0.13"]}, "references": {"Bi_Si(+1)": "One Bi lies on a 4-fold site of Si, with 4 Si at 2.62 Å.", "Sb_Si(+1)": "One Sb lies on a 4-fold site of Si, with 4 Si at 2.56 Å."}, "primitive_cell_Å": ["0.0000 2.7221 -2.7221", "-2.7221 -2.7221 0.0000", "0.0000 2.7221 2.7221"], "supercell_matrix": [[-3, -6, -3], [-3, 0, 3], [-3, 0, -3]], "nearest_image_Å": 16.3}, "run_times": ["r²SCAN relaxation in VASP, with core levels and a triplet's single point, 3 runs (216 atoms): 765 to 1,405 s each on 16 vCPUs (AMD EPYC, Intel Xeon).", "r²SCAN relaxation of the perfect cell in VASP, with core levels and Bader charges (216 atoms): 466 s on 16 vCPUs (AMD EPYC).", "r²SCAN single point in VASP, and its Bader charges in critic2 (216 atoms): 447 s on 16 vCPUs (Intel Xeon).", "r²SCAN single points without a core hole and with each, in VASP, from a semilocal warm-up, 4 runs (216 atoms): 469 to 1,337 s each on 16 vCPUs (AMD EPYC, Intel Xeon).", "HSE06 single point without a core hole, in VASP, from a semilocal warm-up, 4 runs (216 atoms): 1,029 to 2,013 s each on 16 vCPUs (AMD EPYC, Intel Xeon).", "HSE06 single point with a core hole, in VASP, from a semilocal warm-up, 6 runs (216 atoms): 870 to 2,431 s each on 16 vCPUs (AMD EPYC, Intel Xeon).", "PBEsol single points without a core hole and with each, in VASP, from a semilocal warm-up, 4 runs (216 atoms): 253 to 563 s each on 16 vCPUs (AMD EPYC).", "PBEsol single point without a core hole, in VASP, from a semilocal warm-up (216 atoms): 156 s on 16 vCPUs (AMD EPYC)."]}